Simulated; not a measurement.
{"formula": "Y3Rh8Sn", "space_group": "R3m", "property": "orbital make-up of the electronic states", "method": {"name": "r²SCAN, with Löwdin's projections of the states", "program": "our DFT code", "known_error": "In our tests on 61 crystals, our DFT code and VASP agreed within 0.05 eV on a centre and 1 point on a share nine times in ten, but another choice of orbitals often changes a share by 10 to 60% of itself, and typically moves a centre by 0.1 eV, or by 0.3 for an early metal's d and 0.7 for a metal's p."}, "notes": ["Our DFT code projects the states on free atoms' orbitals, made orthogonal by Löwdin's method, and our own script averages over energy, so counts and shares are approximate.", "A shell's centre is the mean energy of the middle 80% of its filled states, over all its element's atoms, and its marks are the means around their 10% and 90% points. Its count includes its share of the bonds, so a formally empty shell has one too.", "Energies are from the Fermi level, and states are counted down to −12 eV, or −17 for Y 4d, Sn 5s and Sn 5p. A shell may have gaps between its marks, so its centre is a mean and needn't be a level. Weight in a distant band can pull a mark far out, and the centre too.", "Densities of states are of both spins, and are converged to about 5%, except beside narrow peaks and in dips. Those at the Fermi level are averaged over about 0.1 eV, so beside a steep edge they take in its tail.", "The rest of the states lies in shells that aren't named, such as most elements' outer s, or in no orbital, as between the atoms. Most metals' empty p shells aren't projected on, so their neighbours' counts and shares take in part of that weight.", "The d shell of Y is wide enough to take in part of the neighbours' states, so its weight in the filled states and at the Fermi level can be too high.", "These states are calculated without spin–orbit coupling, which would split Sn 5p."], "structure": {"cell": {"a": 5.274, "c": 25.908}, "sites": [["Y", "3a", 0, 0, 0], ["Y", "3a", 0, 0, 0.1278], ["Y", "3a", 0, 0, 0.5083], ["Rh", "3a", 0, 0, 0.3153], ["Rh", "3a", 0, 0, 0.8157], ["Rh", "9b", 0.1676, 0.8324, 0.3989], ["Rh", "9b", 0.167, 0.833, 0.8995], ["Sn", "3a", 0, 0, 0.6308]], "relaxed_in": "r²SCAN", "starting_structure": "a calculated one from the Alexandria database"}, "values": {"filled_shells": {"Y 4d": {"electrons_per_atom": 2.1, "centre_eV": -2.47, "lower_mark_eV": -4.6, "upper_mark_eV": -0.6}, "Rh 4d": {"electrons_per_atom": 8.3, "centre_eV": -2.46, "lower_mark_eV": -4.4, "upper_mark_eV": -0.5}, "Sn 5s": {"electrons_per_atom": 1.4, "centre_eV": -7.59, "lower_mark_eV": -8.8, "upper_mark_eV": -1.0}, "Sn 5p": {"electrons_per_atom": 2.5, "centre_eV": -3.79, "lower_mark_eV": -5.2, "upper_mark_eV": -1.5}}, "states_at_the_fermi_level_per_eV_per_atom": 0.71, "mean_states_per_eV_per_atom_in_ranges_from_the_fermi_level": {"−1.5 to 0 eV": 1.32, "−0.3 to 0 eV": 1.27, "0 to 0.3 eV": 0.47, "0 to 1.5 eV": 0.58}, "shares_at_the_fermi_level_percent": {"Rh 4d": 76, "Y 4d": 12, "Sn 5p": 3, "Sn 5s": 2, "the rest": 8}, "states_at_the_fermi_level_per_eV_per_atom_of_its_element": {"Y 4d": 0.34, "Rh 4d": 0.8, "Sn 5s": 0.15, "Sn 5p": 0.24}}, "ground_state": {"method": "r²SCAN", "program": "our DFT code", "energy_above_hull_meV_per_atom": 45, "magnetic_order": "none"}, "notes_on_the_results": {"notes": ["Within 1.5 eV of the Fermi level the density of states, per eV and atom and averaged over about 0.1 eV, is highest (1.99) at −0.85 eV. Within 1.5 eV of the Fermi level it is lowest (0.44) at +0.20 eV."]}, "run_times": {"this_property": ["Our DFT code, r²SCAN single point with density of states (12 atoms, 8×8×8 k-mesh, 15×15×15 k-mesh for the density of states): 86 s on 16 vCPUs (AMD EPYC)."]}}